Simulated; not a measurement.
{"material": "Ni(111) on PbWO₄(001) (scheelite structure)", "family": "metal films on oxides and halides", "design": {"metal": "Ni(111)", "substrate": "PbWO4(001)"}, "interface": "Ni(111) on PbWO₄(001) (scheelite structure)", "metal_structure": "fcc", "model": "A clean film on a clean face, at 0 K. It is strained to a common cell with at least six of its atoms to a layer, and never to a smaller one or a multiple of that, even where the two lattices match, so it usually meets the face at many different sites. The work of adhesion is the work to part them, or twice the metal's surface energy if that is less. The contact angle follows from it by the Young–Dupré equation.", "method": "r²SCAN+rVV10 with PAW at 450 eV, in the DFT code. The learned potential PET-MAD searched for the face's reconstruction and the film's placing, and DFT relaxed the lowest that it found, with the ceramic's lower half held and the film's outer layers rigid. There is no dipole correction. Each material's crystal and surface energy, and an insulator's band edges, were calculated once beforehand, and aren't among this design's timed runs.", "check_against_measurements": {"summary": "The work of adhesion was compared with published wetting, mostly read at second hand (Harding 1970, Ogino 1973, Li 1992, Gladkikh 2015, and others). Nearly all is of liquid drops, whose works were divided by 0.78, the median ratio of the liquids' measured tensions to the calculated surface energies. On 46 pairs, changes were 0.73 J/m² off, against 0.84 for predicting none, but changes of substrate alone were no better than predicting none, and Fe, Co and Ni on silica came out about 1 J/m² too low. So the least change is supported only for a change of metal. A single contact angle, fitted to all pairs, does better, at 0.60. Pairs that reacted in the laboratory were left out, though some are allowed here, such as Ti on MgO. The angle was not scored, and the height and the barrier are unchecked. Three pairs that were found later, on Y₂O₃ and BaTiO₃, were missed by 0.4 to 0.6 J/m², and leave those figures nearly as they are. Only 16 of the listed crystals were compared, so the rest are unchecked, as are films of Sb, Bi and compounds.", "properties": {"work of adhesion": {"bar": "missed, with an error in a change of 0.73 J/m² where at most 0.45 was allowed, and 73% of signs right where 80% were needed", "least_change_taken_as_resolved": "0.8 J/m²"}}, "failed": {"a work of adhesion's change between two substrates": "an error in a change of 0.68 J/m², against a bar of 0.45 and 0.60 for predicting no change"}}, "warnings": ["The pair was screened for reactions by a potential with no spin, which can miss this metal's.", "There is no Hubbard U, and no spin unless the metal is a magnet, so electrons that pass to the oxide's cations are poorly described.", "There is no spin–orbit coupling, which weakens the bonds of metallic bismuth, and lowers the conduction edge of a compound of lead or bismuth."], "caution": "Some of these results are doubtful; see the notes after them.", "work_of_adhesion_J_per_m2": 0.93, "work_to_part_J_per_m2": 0.93, "work_to_part_before_sides_relax_J_per_m2": 1.44, "work_to_part_by_PET_MAD_J_per_m2": 0.71, "given_back_as_sides_relax_J_per_m2": {"film": 0.07, "ceramic": 0.45}, "contact_angle_degrees": 129, "metal_surface_energy_J_per_m2": 2.47, "ceramic_surface_energy_mean_of_both_faces_J_per_m2": 0.52, "first_layer_above_highest_ceramic_atom_angstrom": 1.53, "first_layer_to_nearest_ceramic_atom": {"Ni–O": {"least_angstrom": 1.95, "mean_angstrom": 2.53, "film_atoms": 23, "film_atoms_near_the_least": 11, "near_means_within_angstrom": 0.35}, "Ni–Pb": {"least_angstrom": 2.66, "mean_angstrom": 3.41, "film_atoms": 23, "film_atoms_near_the_least": 4, "near_means_within_angstrom": 0.35}, "Ni–W": {"least_angstrom": 2.6, "mean_angstrom": 3.71, "film_atoms": 23, "film_atoms_near_the_least": 1, "near_means_within_angstrom": 0.35}}, "in_the_top_angstrom_of_a_cell_of_the_bare_face": "2 O and 1 Pb", "area_angstrom2": 118.9, "film_principal_strains": [0.0429, -0.0472], "angle_as_laid_between_film_shortest_in_plane_bond_and_face_shortest_repeat_degrees": 11.3, "k_mesh": [3, 3, 1], "electron_barrier_with_HSE06_edges_eV": 1.59, "ceramic_HSE06_gap_on_its_mesh_eV": 4.36, "barrier_range_over_the_middle_atoms_eV": 0.45, "barrier_definition": "The bulk's HSE06 conduction edge, lined up on the electrostatic potential at the slab's middle atoms, less the slab's r²SCAN+rVV10 Fermi level. The range is the span of those atoms' line-ups. That span is between single sites of a thin, relaxed slab, and isn't the mean's error. In 173 test designs the innermost atoms alone moved the mean by at most about 0.25 eV.", "bulk_HSE06_and_r2SCAN_edges_seconds_on_16_CPUs": 376, "crystals": ["PbWO₄ is indexed in I41/a, with a = 5.452 Å, c = 11.933 Å, as DFT relaxed it. It started from the Crystallography Open Database's entry 9009813, which PET-MAD relaxed first."], "structure_relaxed_by_PET_MAD": {"cell_angstrom": [[10.905, 0.0, 0.0], [0.0, 10.905, 0.0], [0.0, 0.0, 29.717]], "elements": ["O", "O", "O", "O", "O", "O", "O", "O", "Pb", "Pb", "Pb", "Pb", "W", "W", "W", "W", "O", "O", "O", "O", "O", "O", "O", "O", "O", "O", "O", "O", "O", "O", "O", "O", "Pb", "Pb", "Pb", "Pb", "W", "W", "W", "W", "O", "O", "O", "O", "O", "O", "O", "O", "O", "O", "O", "O", "O", "O", "O", "O", "Pb", "Pb", "Pb", "Pb", "W", "W", "W", "W", "O", "O", "O", "O", "O", "O", "O", "O", "O", "O", "O", "O", "O", "O", "O", "O", "Pb", "Pb", "Pb", "Pb", "W", "W", "W", "W", "O", "O", "O", "O", "O", "O", "O", "O", "Ni", "Ni", "Ni", "Ni", "Ni", "Ni", "Ni", "Ni", "Ni", "Ni", "Ni", "Ni", "Ni", "Ni", "Ni", "Ni", "Ni", "Ni", "Ni", "Ni", "Ni", "Ni", "Ni", "Ni", "Ni", "Ni", "Ni", "Ni", "Ni", "Ni", "Ni", "Ni", "Ni", "Ni", "Ni", "Ni", "Ni", "Ni", "Ni", "Ni", "Ni", "Ni", "Ni", "Ni", "Ni", "Ni", "Ni", "Ni", "Ni", "Ni", "Ni", "Ni", "Ni", "Ni", "Ni", "Ni", "Ni", "Ni", "Ni", "Ni", "Ni", "Ni", "Ni", "Ni", "Ni", "Ni", "Ni", "Ni", "Ni", "Ni", "Ni", "Ni", "Ni", "Ni", "Ni", "Ni", "Ni", "Ni", "Ni", "Ni", "Ni", "Ni", "Ni", "Ni", "Ni", "Ni", "Ni", "Ni", "Ni", "Ni", "Ni", "Ni"], "positions_angstrom": [[0.745, 4.11, 5.5], [0.745, 9.562, 5.5], [6.197, 4.11, 5.5], [6.197, 9.562, 5.5], [4.527, 1.806, 5.535], [4.527, 7.258, 5.535], [9.979, 1.806, 5.535], [9.979, 7.258, 5.535], [2.811, 0.134, 6.462], [2.811, 5.586, 6.462], [8.264, 0.134, 6.462], [8.264, 5.586, 6.462], [0.048, 2.879, 6.525], [0.048, 8.331, 6.525], [5.5, 2.879, 6.525], [5.5, 8.331, 6.525], [1.441, 1.945, 7.264], [1.441, 7.398, 7.264], [6.894, 1.945, 7.264], [6.894, 7.398, 7.264], [4.336, 3.741, 7.633], [4.336, 9.194, 7.633], [9.789, 3.741, 7.633], [9.789, 9.194, 7.633], [4.264, 0.895, 8.341], [4.264, 6.348, 8.341], [9.716, 0.895, 8.341], [9.716, 6.348, 8.341], [1.381, 4.74, 8.387], [1.381, 10.192, 8.387], [6.834, 4.74, 8.387], [6.834, 10.192, 8.387], [2.777, 2.765, 9.351], [2.777, 8.217, 9.351], [8.23, 2.765, 9.351], [8.23, 8.217, 9.351], [0.021, 10.901, 9.331], [0.021, 5.448, 9.331], [5.473, 10.901, 9.331], [5.473, 5.448, 9.331], [0.785, 1.264, 10.332], [0.785, 6.716, 10.332], [6.237, 1.264, 10.332], [6.237, 6.716, 10.332], [4.668, 4.189, 10.332], [4.668, 9.641, 10.332], [10.12, 4.189, 10.332], [10.12, 9.641, 10.332], [3.513, 1.174, 11.606], [3.535, 6.694, 11.317], [9.038, 1.278, 11.447], [8.975, 6.609, 11.583], [2.001, 4.174, 11.453], [1.935, 9.616, 11.488], [7.308, 4.268, 11.597], [7.388, 9.742, 11.33], [0.037, 2.675, 12.318], [0.006, 8.153, 12.343], [5.434, 2.69, 12.406], [5.475, 8.216, 12.19], [2.636, 10.861, 12.549], [2.794, 5.47, 12.381], [8.182, 10.931, 12.401], [8.144, 5.445, 12.62], [1.312, 0.804, 13.386], [1.51, 6.251, 13.355], [6.973, 0.907, 13.375], [6.941, 6.381, 13.614], [4.052, 4.672, 13.379], [3.784, 10.023, 13.678], [9.31, 4.487, 13.616], [9.413, 10.063, 13.383], [3.948, 2.009, 14.745], [4.063, 7.371, 14.104], [9.554, 1.944, 14.388], [9.378, 7.299, 14.423], [1.504, 3.596, 14.967], [1.426, 9.052, 14.451], [6.903, 3.64, 14.509], [6.866, 9.101, 14.072], [-0.204, -0.145, 15.484], [0.294, 5.763, 15.633], [5.68, 0.258, 15.843], [5.337, 5.444, 15.405], [2.668, 2.576, 15.829], [3.005, 8.427, 15.089], [8.457, 3.072, 15.238], [7.938, 8.134, 15.11], [1.766, 1.035, 16.252], [2.42, 7.182, 16.253], [7.89, 1.969, 16.576], [6.952, 7.16, 16.282], [3.644, 3.9, 16.85], [3.963, 9.396, 16.295], [9.281, 4.318, 16.256], [8.588, 9.375, 16.23], [9.024, 6.866, 18.319], [10.88, 8.305, 18.273], [10.44, 10.67, 18.286], [9.999, 13.017, 18.319], [9.444, 4.48, 18.168], [13.212, 7.352, 18.154], [12.755, 9.725, 18.321], [12.311, 12.09, 18.117], [11.816, 14.478, 18.309], [11.314, 5.934, 18.3], [15.151, 8.811, 18.154], [14.677, 11.138, 18.303], [14.206, 13.497, 18.281], [13.691, 5.005, 18.236], [17.523, 7.787, 18.129], [17.065, 10.196, 18.303], [16.528, 12.546, 18.313], [16.112, 14.943, 18.204], [15.631, 6.412, 18.328], [8.543, 9.265, 18.148], [8.053, 11.642, 18.2], [18.388, 13.971, 18.208], [18.0, 5.447, 18.288], [8.498, 5.473, 20.235], [10.381, 6.921, 20.27], [9.892, 9.279, 20.226], [9.431, 11.655, 20.244], [8.944, 14.017, 20.224], [12.767, 5.946, 20.208], [12.292, 8.312, 20.224], [11.806, 10.7, 20.251], [11.36, 13.052, 20.225], [10.827, 4.536, 20.239], [14.626, 7.402, 20.21], [14.185, 9.748, 20.247], [13.691, 12.134, 20.218], [13.222, 14.505, 20.266], [17.028, 6.429, 20.251], [16.554, 8.769, 20.172], [16.074, 11.163, 20.263], [15.596, 13.546, 20.274], [15.123, 5.016, 20.246], [7.993, 7.866, 20.209], [18.47, 10.224, 20.205], [17.97, 12.582, 20.248], [17.489, 14.954, 20.182], [7.99, 4.115, 22.216], [9.887, 5.538, 22.216], [9.413, 7.908, 22.216], [8.938, 10.279, 22.216], [8.464, 12.65, 22.216], [12.257, 4.59, 22.216], [11.783, 6.96, 22.216], [11.309, 9.331, 22.216], [10.835, 11.701, 22.216], [10.361, 14.072, 22.216], [14.154, 6.012, 22.216], [13.68, 8.382, 22.216], [13.206, 10.753, 22.216], [12.731, 13.124, 22.216], [16.524, 5.064, 22.216], [16.05, 7.434, 22.216], [15.576, 9.805, 22.216], [15.102, 12.175, 22.216], [14.628, 14.546, 22.216], [18.421, 6.486, 22.216], [17.947, 8.857, 22.216], [17.473, 11.227, 22.216], [16.998, 13.598, 22.216], [8.938, 6.644, 24.217], [10.835, 8.066, 24.217], [10.361, 10.437, 24.217], [9.887, 12.808, 24.217], [9.413, 4.273, 24.217], [13.206, 7.118, 24.217], [12.731, 9.489, 24.217], [12.257, 11.859, 24.217], [11.783, 14.23, 24.217], [11.309, 5.696, 24.217], [15.102, 8.54, 24.217], [14.628, 10.911, 24.217], [14.154, 13.282, 24.217], [13.68, 4.748, 24.217], [17.473, 7.592, 24.217], [16.998, 9.963, 24.217], [16.524, 12.333, 24.217], [16.05, 14.704, 24.217], [15.576, 6.17, 24.217], [8.464, 9.015, 24.217], [7.99, 11.385, 24.217], [18.421, 13.756, 24.217], [17.947, 5.222, 24.217]]}, "structure_relaxed_by_DFT": {"cell_angstrom": [[10.905, 0.0, 0.0], [0.0, 10.905, 0.0], [0.0, 0.0, 29.717]], "elements": ["O", "O", "O", "O", "O", "O", "O", "O", "Pb", "Pb", "Pb", "Pb", "W", "W", "W", "W", "O", "O", "O", "O", "O", "O", "O", "O", "O", "O", "O", "O", "O", "O", "O", "O", "Pb", "Pb", "Pb", "Pb", "W", "W", "W", "W", "O", "O", "O", "O", "O", "O", "O", "O", "O", "O", "O", "O", "O", "O", "O", "O", "Pb", "Pb", "Pb", "Pb", "W", "W", "W", "W", "O", "O", "O", "O", "O", "O", "O", "O", "O", "O", "O", "O", "O", "O", "O", "O", "Pb", "Pb", "Pb", "Pb", "W", "W", "W", "W", "O", "O", "O", "O", "O", "O", "O", "O", "Ni", "Ni", "Ni", "Ni", "Ni", "Ni", "Ni", "Ni", "Ni", "Ni", "Ni", "Ni", "Ni", "Ni", "Ni", "Ni", "Ni", "Ni", "Ni", "Ni", "Ni", "Ni", "Ni", "Ni", "Ni", "Ni", "Ni", "Ni", "Ni", "Ni", "Ni", "Ni", "Ni", "Ni", "Ni", "Ni", "Ni", "Ni", "Ni", "Ni", "Ni", "Ni", "Ni", "Ni", "Ni", "Ni", "Ni", "Ni", "Ni", "Ni", "Ni", "Ni", "Ni", "Ni", "Ni", "Ni", "Ni", "Ni", "Ni", "Ni", "Ni", "Ni", "Ni", "Ni", "Ni", "Ni", "Ni", "Ni", "Ni", "Ni", "Ni", "Ni", "Ni", "Ni", "Ni", "Ni", "Ni", "Ni", "Ni", "Ni", "Ni", "Ni", "Ni", "Ni", "Ni", "Ni", "Ni", "Ni", "Ni", "Ni", "Ni", "Ni"], "positions_angstrom": [[0.745, 4.11, 5.5], [0.745, 9.562, 5.5], [6.197, 4.11, 5.5], [6.197, 9.562, 5.5], [4.527, 1.806, 5.535], [4.527, 7.258, 5.535], [9.979, 1.806, 5.535], [9.979, 7.258, 5.535], [2.811, 0.134, 6.462], [2.811, 5.586, 6.462], [8.264, 0.134, 6.462], [8.264, 5.586, 6.462], [0.048, 2.879, 6.525], [0.048, 8.331, 6.525], [5.5, 2.879, 6.525], [5.5, 8.331, 6.525], [1.441, 1.945, 7.264], [1.441, 7.398, 7.264], [6.894, 1.945, 7.264], [6.894, 7.398, 7.264], [4.336, 3.741, 7.633], [4.336, 9.194, 7.633], [9.789, 3.741, 7.633], [9.789, 9.194, 7.633], [4.264, 0.895, 8.341], [4.264, 6.348, 8.341], [9.716, 0.895, 8.341], [9.716, 6.348, 8.341], [1.381, 4.74, 8.387], [1.381, 10.192, 8.387], [6.834, 4.74, 8.387], [6.834, 10.192, 8.387], [2.777, 2.765, 9.351], [2.777, 8.217, 9.351], [8.23, 2.765, 9.351], [8.23, 8.217, 9.351], [0.021, 10.901, 9.331], [0.021, 5.448, 9.331], [5.473, 10.901, 9.331], [5.473, 5.448, 9.331], [0.785, 1.264, 10.332], [0.785, 6.716, 10.332], [6.237, 1.264, 10.332], [6.237, 6.716, 10.332], [4.668, 4.189, 10.332], [4.668, 9.641, 10.332], [10.12, 4.189, 10.332], [10.12, 9.641, 10.332], [3.519, 1.179, 11.514], [3.553, 6.692, 11.261], [9.057, 1.293, 11.35], [8.982, 6.59, 11.488], [1.984, 4.186, 11.366], [1.912, 9.632, 11.382], [7.289, 4.252, 11.508], [7.395, 9.735, 11.271], [0.056, 2.706, 12.361], [-0.006, 8.134, 12.393], [5.425, 2.684, 12.467], [5.474, 8.22, 12.244], [2.634, 10.861, 12.452], [2.792, 5.466, 12.314], [8.212, 10.939, 12.312], [8.135, 5.431, 12.528], [1.333, 0.808, 13.316], [1.521, 6.246, 13.292], [7.004, 0.882, 13.304], [6.923, 6.34, 13.513], [4.024, 4.648, 13.325], [3.801, 10.0, 13.543], [9.275, 4.443, 13.526], [9.427, 10.07, 13.301], [3.954, 1.95, 14.651], [4.066, 7.363, 14.067], [9.567, 1.916, 14.286], [9.383, 7.241, 14.298], [1.478, 3.534, 14.811], [1.423, 9.08, 14.343], [6.87, 3.589, 14.487], [6.867, 9.034, 14.076], [-0.206, -0.142, 15.439], [0.324, 5.694, 15.65], [5.701, 0.232, 15.804], [5.296, 5.402, 15.44], [2.65, 2.543, 15.703], [2.993, 8.445, 15.015], [8.465, 3.04, 15.154], [7.962, 8.046, 15.069], [1.739, 1.024, 16.151], [2.378, 7.233, 16.176], [7.983, 1.908, 16.495], [7.032, 7.009, 16.233], [3.597, 3.884, 16.692], [3.915, 9.461, 16.199], [9.3, 4.272, 16.167], [8.655, 9.27, 16.159], [9.018, 6.837, 18.296], [10.876, 8.261, 18.252], [10.439, 10.629, 18.277], [9.986, 12.97, 18.27], [9.438, 4.448, 18.143], [13.226, 7.308, 18.131], [12.743, 9.689, 18.294], [12.312, 12.057, 18.072], [11.79, 14.448, 18.276], [11.318, 5.902, 18.3], [15.146, 8.772, 18.121], [14.656, 11.114, 18.266], [14.199, 13.48, 18.221], [13.678, 4.965, 18.185], [17.511, 7.775, 18.128], [17.055, 10.168, 18.297], [16.516, 12.502, 18.278], [16.117, 14.906, 18.196], [15.614, 6.384, 18.284], [8.534, 9.229, 18.135], [8.034, 11.605, 18.174], [18.382, 13.948, 18.172], [17.994, 5.419, 18.238], [8.496, 5.486, 20.222], [10.381, 6.921, 20.25], [9.904, 9.286, 20.219], [9.434, 11.658, 20.229], [8.94, 14.018, 20.195], [12.775, 5.942, 20.198], [12.296, 8.32, 20.214], [11.814, 10.711, 20.231], [11.341, 13.069, 20.184], [10.84, 4.541, 20.229], [14.641, 7.401, 20.179], [14.182, 9.756, 20.224], [13.702, 12.146, 20.182], [13.225, 14.498, 20.243], [17.011, 6.439, 20.232], [16.557, 8.797, 20.176], [16.067, 11.175, 20.25], [15.598, 13.559, 20.245], [15.11, 5.018, 20.217], [7.998, 7.867, 20.195], [18.47, 10.237, 20.186], [17.959, 12.596, 20.23], [17.491, 14.977, 20.146], [7.993, 4.146, 22.212], [9.89, 5.569, 22.212], [9.416, 7.939, 22.212], [8.941, 10.31, 22.212], [8.467, 12.68, 22.212], [12.26, 4.62, 22.212], [11.786, 6.991, 22.212], [11.312, 9.362, 22.212], [10.838, 11.732, 22.212], [10.364, 14.103, 22.212], [14.157, 6.043, 22.212], [13.683, 8.413, 22.212], [13.208, 10.784, 22.212], [12.734, 13.154, 22.212], [16.527, 5.094, 22.212], [16.053, 7.465, 22.212], [15.579, 9.836, 22.212], [15.105, 12.206, 22.212], [14.631, 14.577, 22.212], [18.424, 6.517, 22.212], [17.95, 8.887, 22.212], [17.476, 11.258, 22.212], [17.001, 13.629, 22.212], [8.942, 6.675, 24.214], [10.838, 8.097, 24.214], [10.364, 10.468, 24.214], [9.89, 12.838, 24.214], [9.416, 4.304, 24.214], [13.208, 7.149, 24.214], [12.734, 9.52, 24.214], [12.26, 11.89, 24.214], [11.786, 14.261, 24.214], [11.312, 5.727, 24.214], [15.105, 8.571, 24.214], [14.631, 10.942, 24.214], [14.157, 13.312, 24.214], [13.683, 4.778, 24.214], [17.476, 7.623, 24.214], [17.002, 9.994, 24.214], [16.527, 12.364, 24.214], [16.053, 14.735, 24.214], [15.579, 6.201, 24.214], [8.467, 9.045, 24.214], [7.993, 11.416, 24.214], [18.424, 13.787, 24.214], [17.95, 5.252, 24.214]]}, "notes_on_the_results": {"warnings": ["The ceramic's top, from which the height is taken, is at its highest O, and 0.48 Å above the bare face's. Of the atoms in its outer 1 Å, 2 of 8 O have risen by 0.30 to 0.54 Å, 4 of 4 Pb have risen by 0.18 to 0.56 Å and 1 of 1 W has risen by 0.55 Å. The rest have kept their heights within 0.1 Å."]}, "run_times": ["search of a film's placings with PET-MAD (188 atoms): 283 s on 16 vCPUs (Intel Xeon).", "r²SCAN+rVV10 relaxation of a slab, 3 runs (92 to 188 atoms): 153 to 1,354 s each on 60 vCPUs (Intel Xeon).", "r²SCAN+rVV10 relaxation of a slab, 2 runs (96 atoms): 263 to 1,591 s each on 16 vCPUs (AMD EPYC, Intel Xeon).", "r²SCAN+rVV10 levels of a slab (188 atoms): 389 s on 60 vCPUs (AMD EPYC)."]}